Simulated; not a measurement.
{"formula": "AlRuIrO6", "space_group": "P-31c", "property": "plasma frequency and Fermi velocity", "method": {"name": "r²SCAN", "program": "The DFT code and BoltzTraP2 26.3.1", "known_error": "In our tests on 28 metals, its plasma frequencies missed the measured ones by 13% in the median and were mostly too high, most of all in the magnets Fe and FeSn, at 1.7 and 2.6 times the measured."}, "notes": ["BoltzTraP2 interpolated the bands from 140 irreducible k-points. The sums over the Fermi surface are at 300 K, without spin–orbit coupling. The plasma frequency is Drude's, unscreened. All electrons are taken to have one mean free path λ, which isn't calculated. Correlations that make electrons heavier are left out.", "These are the figures of the magnetic order that is given, and can change much with that order.", "The remaining notes are on the crystal's structure and ground state.", "Without a U, r²SCAN can turn an insulating oxide or halide with moments into a metal.", "The magnetic orders were compared without spin–orbit coupling, which is strong on Ru, and can change which is lowest.", "r²SCAN can give a metal moments that are too large, or that the real one lacks, and can choose the wrong order."], "structure": {"cell": {"a": 4.919, "c": 8.394}, "sites": [["Al", "2c", "1/3", "2/3", 0.25], ["Ru", "2b", 0, 0, 0], ["Ir", "2d", "2/3", "1/3", 0.25], ["O", "12i", 0.0138, 0.3434, 0.1278]], "relaxed_in": "r²SCAN", "starting_structure": "a calculated one from the Alexandria database"}, "values": {"plasma_frequency_eV": 1.7, "rms_fermi_velocity_1e5_m_per_s": 1.7, "resistivity_times_mean_free_path_1e-16_ohm_m2": 31.6, "lowest_plasma_frequency_eV": 1.68, "highest_plasma_frequency_eV": 1.73, "resistivity_times_mean_free_path_along_best_axis_1e-16_ohm_m2": 30.9, "resistivity_times_mean_free_path_along_worst_axis_1e-16_ohm_m2": 33.1, "spin_polarisation_of_current_percent": 33}, "ground_state": {"method": "r²SCAN", "program": "dft", "energy_above_hull_meV_per_atom": 82, "magnetic_order": "ferromagnetic"}, "notes_on_the_results": {"notes": ["The plasma frequency is 1.68 eV in the ab plane and 1.73 along c, with a root mean square of 1.70.", "The resistivity times λ is 30.9 × 10⁻¹⁶ Ω m² in the ab plane and 33.1 along c, with a harmonic mean of 31.6.", "The mean plasma frequency is 1.39 eV for the majority spin and 0.98 eV for the minority spin, which add in squares. In these sums the two spins have 0.30 and 0.07 states per eV and atom, with root-mean-square velocities of 1.55 and 2.22 × 10⁵ m/s. With one relaxation time, the current's spin polarisation is 33%, in favour of the majority spin."]}, "run_times": {"this_property": ["r²SCAN single point with band energies, 3 runs (18 atoms, 600 k-points, spin-polarised): from 19 s (bands at 140 k-points) to 26 s (bands at 320 k-points) on 16 vCPUs, summing to 65 s.", "BoltzTraP2, band interpolation and Boltzmann transport, 2 runs (18 atoms, 12 bands): 7 s (140 irreducible k-points) and 8 s (72 irreducible k-points) on 4 vCPUs (Intel Xeon).", "Together these used 18 vCPU-minutes."]}}